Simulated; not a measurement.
{"material": "amorphous Si₅₄Al₂₆B₂₀ oxynitride with 35% N", "family": "silicate glasses and oxynitrides", "design": {"base": "Si", "second": "B", "second_percent": 20, "third": "Al", "third_percent": 26, "fourth": null, "fourth_percent": 0, "nitrogen": 35}, "nominal_atomic_percent": {"Al": 10.37, "B": 7.98, "N": 21.04, "O": 39.07, "Si": 21.54}, "method": "The learned potential PET-MAD-S 1.6 cooled 6 melts of about 101 atoms (starting temperature 3900 to 4400 K) at 110 to 120 K/ps, with its pressure corrected to DFT's, to 45% of their starting temperature, and then to 300 K in a few ps. r²SCAN+rVV10 then relaxed each glass's atoms and volume at 0 K. Springs kept the hot anions from pairing. So fast a quench leaves more disorder than a real glass has, and the composition may really crystallise or unmix. VASP then calculated the cells in r²SCAN+rVV10 at one k-point, without spin. A cell counts as relaxed if no force is over 0.15 eV/Å. A learned potential proposes how the ions follow a strain or a field, and directions in which it slides are pinned. That can leave one cell's modulus a fifth too high. The moduli are Voigt's averages, an upper bound. Neighbours are counted within 1.32 times the cation's usual distance to its three nearest anions, and their means are over the cations. The mean bond length averages each kind of bond's median. The formation energy is from the elements' crystals and molecules, whose runs had their own cutoff and k-meshes, with no correction. The electrons' responses are plain r²SCAN's. The spectrum is of independent electrons on a finer mesh, with the empty bands raised by HSE06's shift. Tauc's line is fitted where α is 30,000 to 200,000 per cm, and no gap is given where it ends well below the cells' lowest transitions. The index is at 633 nm, from ε∞ in a finite field, with that spectrum's dispersion.", "check_against_measurements": {"summary": "Against measurements on dense films and bulk glasses of oxides and oxynitrides, this method's mean error, and its root-mean-square error in a change, were: density 1% low and 5% (45 cases); Young's modulus 18% low and 21% (29 cases); index 1% high and 3% (34 cases); dielectric constant κ 3% low and 37% (76 cases); Tauc gap 13% low and 23% (31 cases, and 1 with no value). Over amorphous materials of all sorts, they were 1% high and 2% for 50 bond lengths, and 1% high and 13% for 53 coordination numbers. No formation energy or thermal conductivity was compared.", "properties": {"density": {"bar": "met", "least_change_taken_as_resolved": "12%"}, "Young's modulus": {"bar": "missed, with an error in a change of 21% (23% among films), against a bar of 11% and 64% for predicting no change", "least_change_taken_as_resolved": "26%"}, "refractive index": {"bar": "missed, with an error in a change of 4.1% among films, against a bar of 3.5% and 19% for predicting no change", "least_change_taken_as_resolved": "7%"}, "dielectric constant κ": {"bar": "missed, with an error in a change of 37% (45% among films), against a bar of 15% and 90% for predicting no change", "least_change_taken_as_resolved": "45%"}, "Tauc gap": {"bar": "missed, with an error in a change of 23%, against a bar of 9% and 39% for predicting no change", "least_change_taken_as_resolved": "26%"}, "mean bond length": {"bar": "missed, with an error in a change of 2.7% among films, against a bar of 2% and 22% for predicting no change", "least_change_taken_as_resolved": "4%"}, "mean coordination number": {"bar": "missed, with an error in a change of 13% (15% among films), against a bar of 10% and 69% for predicting no change", "least_change_taken_as_resolved": "17%"}}}, "caution": "Some of these results are doubtful; see the notes after them.", "density_g_per_cm3": {"mean": 2.618, "standard_error": 0.068, "cells": 6}, "youngs_modulus_gpa": {"mean": 121.977, "standard_error": 7.539, "cells": 6}, "refractive_index": {"mean": 1.702, "standard_error": 0.026, "cells": 4}, "static_dielectric_constant": {"mean": 6.287, "standard_error": 0.381, "cells": 4}, "tauc_gap_ev": {"mean": 5.219, "standard_error": 0.19, "cells": 4}, "mean_coordination": {"mean": 3.876, "standard_error": 0.036, "cells": 6}, "mean_bond_length_angstrom": {"mean": 1.683, "standard_error": 0.005, "cells": 6}, "formation_energy_ev_per_atom": {"mean": -2.197, "standard_error": 0.013, "cells": 6}, "reuss_lower_bound_on_youngs_modulus_gpa": 111.442, "neighbours": {"Al": {"N": {"number": 1.444, "median_distance_angstrom": 1.875}, "O": {"number": 2.873, "median_distance_angstrom": 1.816}}, "B": {"N": {"number": 1.604, "median_distance_angstrom": 1.444}, "O": {"number": 1.354, "median_distance_angstrom": 1.4}}, "N": {"Al": {"number": 0.717, "median_distance_angstrom": 1.875}, "B": {"number": 0.606, "median_distance_angstrom": 1.444}, "Si": {"number": 1.732, "median_distance_angstrom": 1.727}}, "O": {"Al": {"number": 0.767, "median_distance_angstrom": 1.816}, "B": {"number": 0.275, "median_distance_angstrom": 1.4}, "Si": {"number": 1.271, "median_distance_angstrom": 1.635}}, "Si": {"N": {"number": 1.692, "median_distance_angstrom": 1.727}, "O": {"number": 2.308, "median_distance_angstrom": 1.635}}}, "spectrum": {"note": "Near and below the gap it includes the defect states that so fast a quench leaves.", "photon_energy_ev": [4.2, 4.7, 5.2, 5.7, 6.2, 6.7, 7.2, 7.7, 8.2], "epsilon_2": [0.0, 0.005, 0.027, 0.059, 0.289, 0.451, 0.706, 1.091, 1.465]}, "notes_on_the_results": {"known_limit": "Over the 6 cells of amorphous Si₅₄Al₂₆B₂₀ oxynitride with 35% N, 6 of the 48 B atoms have only two neighbours. The learned potential's fast quench often leaves such atoms, so boron's coordination here, and the properties that depend on it, needn't be a real glass's.", "remarks": ["HSE06's highest filled and lowest empty levels at Γ, which may be a defect's, lie 4.09, 4.63, 4.95, 5.20 eV apart in the cells. It puts the six levels on each side of the gap 0.96 eV further apart, on average, than r²SCAN does.", "Tauc's line is fitted to the cells' mean r²SCAN spectrum of independent electrons, raised by that much, where α is 30,000 to 200,000 cm⁻¹. α first reaches 10,000 cm⁻¹ at 5.75 eV and 100,000 cm⁻¹ at 6.95 eV.", "The cells' own indices are 1.652, 1.733, 1.756, 1.665, and those cells' mean density is 2.624 g/cm³."]}, "run_times": ["melt and quench on the learned potential PET-MAD-S 1.6 (with VASP's single points, to correct its pressure), 6 runs (98 to 103 atoms): 5,494 to 7,558 s each on 4 vCPUs (AMD EPYC).", "r²SCAN+rVV10 relaxation in VASP, 6 runs (98 to 103 atoms): 246 to 558 s each on 16 vCPUs (AMD EPYC, Intel Xeon).", "r²SCAN response to a field in VASP, 4 runs (98 to 103 atoms): 409 to 1,310 s each on 16 vCPUs (AMD EPYC, Intel Xeon).", "r²SCAN+rVV10 force constants in VASP, 4 runs (98 to 103 atoms): 427 to 755 s each on 16 vCPUs (AMD EPYC, Intel Xeon).", "r²SCAN+rVV10 elastic constants in VASP, 6 runs (98 to 103 atoms): 634 to 957 s each on 16 vCPUs (AMD EPYC).", "HSE06 levels in VASP, 4 runs (98 to 103 atoms): 94 to 135 s each on 16 vCPUs (AMD EPYC, Intel Xeon).", "r²SCAN optical spectrum in VASP, 4 runs (98 to 103 atoms): 337 to 621 s each on 16 vCPUs (AMD EPYC)."]}